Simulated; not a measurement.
{"formula": "Pb2ZnF6", "space_group": "P4_2/ncm", "property": "elastic stiffness", "method": {"name": "r²SCAN, from the stresses under small strains with the atoms relaxed, at 0 K", "program": "dft", "known_error": "In our tests of r²SCAN on semiconductors and insulators without moments, the bulk modulus was typically 6% from the measured one (167 crystals), and the shear modulus 4%, mostly too high (57)."}, "notes": ["The values leave out spin–orbit coupling.", "The remaining notes are on the crystal's structure and ground state.", "Without spin–orbit coupling, the gap in r²SCAN of a halide of Tl or Pb is typically about 10% too narrow.", "With spin–orbit coupling a gap in r²SCAN is usually too narrow, so it needn't be nearer the real one than the gap without."], "caution": "Some of these results are doubtful; see the notes after them.", "structure": {"origin_choice": 2, "cell": {"a": 5.645, "c": 15.942}, "sites": [["Pb", "8i", 0.0101, 0.0101, 0.1556], ["Zn", "4c", 0, 0, 0.5], ["F", "4a", 0.75, 0.25, 0], ["F", "4b", 0.75, 0.25, 0.75], ["F", "4e", 0.25, 0.25, 0.2579], ["F", "4e", 0.25, 0.25, 0.4662], ["F", "8i", 0.0542, 0.0542, 0.6219]], "relaxed_in": "r²SCAN", "starting_structure": "a calculated one from the Materials Project"}, "values": {"bulk_modulus_GPa": null, "shear_modulus_GPa": null, "young_modulus_GPa": null, "poisson_ratio": null, "elastically_stable": null, "elastic_constants_GPa": null, "density_g_per_cm3": 7.76}, "ground_state": {"method": "r²SCAN", "program": "dft", "energy_above_hull_meV_per_atom": 0, "magnetic_order": "none"}, "notes_on_the_results": {"notes": ["A strain of about 1% moves atoms by up to 0.42 Å, and that cell ends about 2 meV per atom below the relaxed crystal. So the crystal is unstable, or only a small barrier keeps it from a lower structure, and there are no reliable elastic constants. Atoms of the site F1, counting that element's sites in the structure's order, move furthest, one of them roughly along [1−10], under the strain ε₂ = −1%, ε₅ = +1.5% (x along a and y in the plane of a and b).", "A linear fit to the stresses all the same gives, in GPa, C₁₁ = 71.1, C₁₂ = 41.8, C₁₃ = 45.7, C₃₃ = 68.9, C₄₄ = 34.4, C₆₆ = 41.0 (atoms relaxed under strains of about 1%, x along a and y in the plane of a and b). Hill's mean of those gives a bulk modulus of 53.0 GPa and a shear modulus of 24.0 GPa. These numbers may be far off, and don't count as results.", "That fit includes the lower structure's stress, so its numbers aren't this crystal's.", "The remaining notes are on the crystal's structure and ground state.", "The ground state's band edges weren't searched for again with spin–orbit coupling, so its gap with that may be too wide."]}, "run_times": {"this_property": ["r²SCAN relaxation in a fixed cell for the elastic constants, 4 runs (36 atoms, 36 k-points): from 21 s (5 steps) to 38 s (8 steps) on 16 vCPUs, summing to 2.0 min."]}}